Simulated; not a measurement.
{"material": "amorphous SiO₂/largely crystalline HfO₂ with an oxide layer of 50% Ge and 50% Nb", "family": "dipole layers between amorphous silica and largely crystalline hafnia", "design": {"dopant": "Nb", "codopant": "Ge", "share": 50}, "added_cations_1e14_per_cm2": {"Ge": 3.63, "Nb": 3.63}, "method": "Learned potentials made this structure. NEP89 quenched the two films, and PET-MAD relaxed them, and then, with every mass set to 25 u, melted the middle of the stack at 5000 K, held it at 3200 K for 4.5 ps, cooled it to 1400 K in 9 ps and then to 100 K, and relaxed it. r²SCAN at 500 eV (PAW, Γ point, dipole correction) then relaxed it for up to 12 steps, towards 0.12 eV/Å. Atoms tagged 0 stayed where the potentials put them, and those tagged 2 moved as one body. The undoped stacks' and crystalline oxides' values were calculated beforehand in the DFT code, with the same PAW files. A threshold shift is the vacuum step of a blank, which is the same stack with a layer of HfO₂, less this stack's.", "check_against_measurements": "This method missed its check: for six elements, differences between mean shifts were 0.32 V off, where 0.25 was allowed and predicting no change gives 0.44. That supports a large change's direction, and not its size. The other quantities are unchecked. No measured shift was compared for Ge. No measured shift was compared for Nb.", "limits": "There is no silicon channel, gate metal or fixed charge, and the layer was put at the interface by hand. The potentials have no explicit long-range electrostatics. PET-MAD's energies favour large dipoles more than r²SCAN's do, so it probably exaggerates differences between layers. The slab's free faces can set its gap. The melt's height is fixed by an assumed volume for each oxide, which the added thickness mostly repeats.", "note": "This is one small glass. Its step scatters from glass to glass by 0.6 to 1.2 V, depending on the layer, so only the mean of many is a prediction. A state's shares are as the DFT code divides it among the atoms, and another division would give other shares.", "zero_of_the_shifts": "The blank only adds HfO₂ to HfO₂, which should shift nothing, yet its vacuum step lies 0.26 ± 0.05 V from that of the stack with no layer, for an unknown cause. So the zero of these shifts is unsure by about that much, and those from the blank were mostly more negative than the measured ones. This layer's mean shift is negative from the blank and positive from the stack with no layer, so the calculation doesn't show which way it moves a threshold.", "threshold_shift_of_all_cells_V": {"mean": -0.135, "standard_error": 0.064, "cells": 125, "mean_from_the_stack_with_no_layer": 0.124}, "r2SCAN": {"vacuum_step_hafnia_less_silica_eV": -1.528, "slab_gap_eV": 3.356, "highest_filled_state_shares": {"O": 0.95, "Si": 0.0, "Hf": 0.05, "Ge": 0.0, "Nb": 0.0}, "lowest_empty_state_shares": {"O": 0.32, "Si": 0.01, "Hf": 0.06, "Ge": 0.0, "Nb": 0.61}, "threshold_shift_V": 0.159, "largest_force_left_eV_per_angstrom": 0.167, "dopants": {"Ge": {"effective_coordination_number": 3.96, "oxygen_bond_angstrom": 1.748, "share_of_its_oxygens_on_Si": 0.43, "share_of_its_oxygens_on_Hf": 0.36}, "Nb": {"effective_coordination_number": 4.94, "oxygen_bond_angstrom": 1.944, "share_of_its_oxygens_on_Si": 0.29, "share_of_its_oxygens_on_Hf": 0.53}}, "Si_O_Si_bridges": 40, "oxygens_on_one_Si": 16, "O_O_bonds": 0}, "structure_from_the_learned_potentials": {"cell_angstrom": [10.5, 10.5, 29.0], "elements": "O O Si O O O O Si Si O O Si O O O Si O O Si Si Si O O Si O O O Si O O Si Si O O O O O Si Si O O O Si Si O O Si O O Si O O O O O O O O O Si O Si Si O O O O Si Si O O Si Hf O O O Hf Hf O O O Hf O Hf O Hf Hf O O Hf Hf O O O O Hf O O O O Hf Hf O Hf Hf O O O O O O O O O Hf Hf Hf Hf O O O O O Hf O O Hf O O O O Hf O O O Hf Hf O O O Hf O O O O Ge O O O Nb O Ge O O O O O Ge Ge O Nb O O Nb O O O O O Nb", "tags": "10001011101011000110110111110011001110110101000100010101111001010000100011221212111121222222212221121212211211221112122212211111111212221122122111111111111111111111111111", "positions_angstrom": [[3.659, 5.606, 11.336], [0.514, 7.755, 7.851], [7.578, 5.099, 5.89], [5.448, 2.96, 7.244], [10.223, 9.887, 10.779], [6.96, 9.418, 5.673], [8.818, 9.441, 13.038], [9.075, 5.802, 10.819], [2.668, 0.502, 9.351], [1.35, 4.02, 5.305], [8.315, 1.04, 14.633], [0.034, 3.964, 6.29], [1.24, 1.243, 9.574], [4.07, 1.118, 12.994], [3.249, 5.728, 5.536], [6.077, 6.374, 8.143], [7.47, 6.648, 5.316], [9.729, 6.112, 9.394], [10.221, 0.822, 9.941], [3.808, 7.034, 6.3], [4.007, 4.053, 11.16], [8.093, 4.431, 10.56], [5.039, 7.69, 5.471], [8.052, 2.786, 10.92], [5.373, 5.359, 16.274], [7.819, 9.814, 10.486], [6.943, 1.766, 10.179], [5.315, 8.096, 10.444], [6.71, 7.757, 7.577], [0.316, 5.029, 7.481], [6.733, 0.185, 9.637], [8.93, 10.034, 14.57], [4.504, 6.445, 7.674], [2.979, 3.756, 7.377], [9.499, 2.06, 10.711], [3.109, 0.021, 10.824], [8.798, 7.411, 11.316], [4.164, 3.02, 8.201], [8.918, 9.065, 11.428], [4.357, 2.399, 17.651], [4.05, 3.232, 5.053], [1.877, 6.17, 9.44], [5.555, 2.891, 5.638], [4.271, 0.886, 17.09], [9.461, 0.794, 8.484], [3.743, 1.508, 8.609], [9.966, 0.881, 6.954], [3.873, 9.023, 13.005], [0.534, 10.145, 6.642], [2.902, 4.169, 5.785], [2.411, 9.718, 8.381], [6.018, 6.758, 9.725], [6.595, 4.036, 5.125], [5.955, 8.034, 11.934], [0.008, 2.388, 6.678], [7.722, 2.729, 12.492], [3.682, 7.899, 10.396], [10.088, 5.174, 11.917], [1.591, 7.068, 11.987], [0.559, 6.25, 8.492], [9.084, 4.483, 5.724], [3.171, 10.375, 12.423], [1.488, 8.949, 7.295], [4.494, 3.782, 9.63], [8.576, 0.774, 6.144], [6.12, 1.372, 5.462], [6.996, 5.216, 7.425], [7.029, 0.372, 6.398], [2.644, 6.719, 10.77], [2.605, 8.134, 6.41], [6.599, 0.377, 8.023], [6.583, 7.89, 5.952], [1.59, 1.835, 18.603], [2.9, 9.045, 20.255], [6.485, 5.49, 23.939], [1.566, 0.242, 22.133], [4.271, 3.394, 19.568], [2.677, 8.988, 22.415], [3.125, 7.209, 18.432], [9.343, 3.74, 21.935], [8.004, 5.805, 16.065], [1.661, 5.633, 18.606], [5.323, 5.259, 19.265], [8.956, 3.764, 19.743], [4.043, 1.992, 23.903], [1.936, 8.96, 18.474], [0.09, 0.238, 23.52], [4.096, 0.242, 21.939], [9.291, 1.991, 23.894], [2.68, 1.991, 22.424], [7.927, 5.489, 22.411], [9.29, 5.494, 23.89], [6.486, 8.984, 23.94], [2.842, 1.924, 20.269], [1.234, 1.99, 23.947], [5.341, 0.236, 23.524], [4.093, 3.738, 21.94], [8.085, 10.218, 18.154], [3.2, 0.231, 18.266], [6.812, 3.737, 22.132], [4.537, 7.096, 19.85], [5.34, 7.236, 23.517], [2.631, 8.593, 16.494], [5.341, 3.738, 23.525], [7.928, 1.988, 22.417], [10.408, 5.245, 19.532], [0.521, 7.566, 18.755], [1.563, 3.74, 22.134], [1.771, 2.345, 14.14], [5.532, 8.887, 19.971], [9.34, 7.238, 21.928], [6.813, 0.238, 22.13], [2.74, 5.596, 16.655], [7.796, 4.014, 18.195], [1.849, 3.911, 15.672], [0.088, 3.739, 23.523], [1.653, 0.547, 15.028], [2.677, 5.491, 22.417], [1.232, 5.492, 23.941], [9.344, 0.243, 21.932], [5.467, 7.51, 17.701], [4.091, 7.237, 21.933], [6.485, 1.986, 23.944], [4.549, 0.092, 19.974], [8.111, 1.936, 20.337], [10.314, 2.295, 19.264], [9.22, 0.362, 19.742], [5.416, 1.869, 20.005], [1.369, 2.033, 16.605], [2.876, 5.604, 20.286], [0.583, 10.421, 18.888], [0.088, 7.239, 23.515], [8.652, 8.994, 20.342], [1.56, 7.24, 22.123], [4.043, 8.987, 23.89], [7.927, 8.988, 22.409], [6.851, 5.659, 17.711], [0.296, 4.936, 16.643], [6.811, 7.238, 22.122], [1.234, 8.986, 23.94], [9.261, 7.137, 19.774], [9.292, 8.99, 23.885], [4.041, 5.492, 23.895], [7.909, 7.453, 18.21], [10.396, 10.102, 15.23], [8.161, 2.681, 14.146], [2.71, 3.146, 11.588], [6.17, 6.021, 13.593], [3.78, 3.586, 14.773], [3.885, 7.174, 16.415], [5.481, 9.622, 9.857], [0.647, 5.99, 13.043], [2.321, 3.744, 18.509], [10.052, 6.587, 14.311], [8.014, 5.603, 20.307], [3.802, 6.594, 14.49], [9.47, 3.711, 14.666], [3.313, 2.679, 13.21], [9.526, 5.332, 15.463], [4.89, 3.73, 12.537], [5.09, 7.74, 13.643], [6.689, 3.288, 14.898], [3.568, 0.593, 15.698], [5.457, 4.612, 14.535], [1.592, 4.907, 13.987], [1.755, 10.372, 13.178], [7.935, 9.183, 15.625], [5.436, 8.335, 15.369], [5.562, 10.424, 17.42], [6.998, 9.062, 17.252]]}, "structure_after_r2SCAN": {"cell_angstrom": [10.5, 10.5, 29.0], "elements": "O O Si O O O O Si Si O O Si O O O Si O O Si Si Si O O Si O O O Si O O Si Si O O O O O Si Si O O O Si Si O O Si O O Si O O O O O O O O O Si O Si Si O O O O Si Si O O Si Hf O O O Hf Hf O O O Hf O Hf O Hf Hf O O Hf Hf O O O O Hf O O O O Hf Hf O Hf Hf O O O O O O O O O Hf Hf Hf Hf O O O O O Hf O O Hf O O O O Hf O O O Hf Hf O O O Hf O O O O Ge O O O Nb O Ge O O O O O Ge Ge O Nb O O Nb O O O O O Nb", "tags": "10001011101011000110110111110011001110110101000100010101111001010000100011221212111121222222212221121212211211221112122212211111111212221122122111111111111111111111111111", "positions_angstrom": [[3.664, 5.609, 11.332], [0.514, 7.755, 7.851], [7.578, 5.099, 5.89], [5.448, 2.96, 7.244], [10.229, 9.832, 10.713], [6.96, 9.418, 5.673], [8.76, 9.39, 12.913], [9.05, 5.753, 10.755], [2.662, 0.51, 9.32], [1.35, 4.02, 5.305], [8.401, 0.944, 14.582], [0.034, 3.964, 6.29], [1.24, 1.244, 9.587], [3.994, 1.181, 12.864], [3.249, 5.728, 5.536], [6.077, 6.374, 8.143], [7.47, 6.648, 5.316], [9.701, 6.098, 9.341], [10.222, 0.796, 9.932], [3.808, 7.034, 6.3], [4.072, 4.076, 11.118], [8.07, 4.384, 10.508], [5.039, 7.69, 5.471], [8.041, 2.745, 10.889], [5.136, 5.223, 15.977], [7.836, 9.75, 10.378], [6.93, 1.716, 10.18], [5.313, 8.072, 10.418], [6.71, 7.757, 7.577], [0.316, 5.029, 7.481], [6.728, 0.153, 9.617], [8.853, 9.88, 14.465], [4.504, 6.445, 7.674], [2.979, 3.756, 7.377], [9.492, 2.015, 10.72], [3.162, -0.004, 10.744], [8.775, 7.352, 11.255], [4.164, 3.02, 8.201], [8.914, 9.0, 11.329], [4.097, 2.3, 17.352], [4.05, 3.232, 5.053], [1.872, 6.158, 9.436], [5.555, 2.891, 5.638], [4.017, 0.765, 16.873], [9.461, 0.794, 8.484], [3.743, 1.508, 8.609], [9.966, 0.881, 6.954], [4.008, 9.102, 12.926], [0.534, 10.145, 6.642], [2.902, 4.169, 5.785], [2.411, 9.718, 8.381], [6.016, 6.728, 9.722], [6.595, 4.036, 5.125], [6.002, 7.983, 11.887], [0.008, 2.388, 6.678], [7.704, 2.685, 12.455], [3.681, 7.884, 10.397], [10.083, 5.118, 11.821], [1.567, 7.041, 11.962], [0.559, 6.25, 8.492], [9.084, 4.483, 5.724], [3.203, 10.358, 12.329], [1.488, 8.949, 7.295], [4.527, 3.811, 9.587], [8.576, 0.774, 6.144], [6.12, 1.372, 5.462], [6.996, 5.216, 7.425], [7.029, 0.372, 6.398], [2.637, 6.706, 10.763], [2.605, 8.134, 6.41], [6.599, 0.377, 8.023], [6.583, 7.89, 5.952], [1.224, 1.686, 18.322], [2.592, 8.919, 19.905], [6.13, 5.326, 23.586], [1.21, 0.078, 21.78], [3.934, 3.253, 19.261], [2.322, 8.825, 22.061], [2.738, 7.084, 18.15], [8.987, 3.576, 21.581], [7.863, 5.718, 15.897], [1.293, 5.496, 18.291], [5.008, 5.089, 18.974], [8.594, 3.604, 19.398], [3.687, 1.828, 23.55], [1.589, 8.834, 18.146], [-0.265, 0.074, 23.167], [3.74, 0.079, 21.586], [8.936, 1.828, 23.541], [2.324, 1.828, 22.07], [7.571, 5.325, 22.058], [8.934, 5.33, 23.537], [6.131, 8.821, 23.586], [2.431, 1.896, 19.939], [0.878, 1.826, 23.594], [4.986, 0.072, 23.17], [3.738, 3.575, 21.586], [7.761, 10.134, 17.814], [2.845, 0.142, 17.968], [6.457, 3.573, 21.779], [4.198, 6.915, 19.522], [4.985, 7.073, 23.164], [2.37, 8.548, 16.201], [4.985, 3.574, 23.171], [7.573, 1.825, 22.063], [10.072, 5.101, 19.253], [0.166, 7.427, 18.406], [1.208, 3.576, 21.78], [1.533, 2.171, 13.99], [5.241, 8.673, 19.747], [8.985, 7.074, 21.574], [6.458, 0.074, 21.776], [2.55, 5.503, 16.349], [7.436, 3.809, 17.85], [1.683, 3.708, 15.573], [-0.267, 3.576, 23.169], [1.528, 0.279, 14.869], [2.321, 5.327, 22.064], [0.877, 5.328, 23.588], [8.989, 0.079, 21.579], [5.099, 7.328, 17.506], [3.736, 7.073, 21.58], [6.13, 1.822, 23.59], [4.278, -0.131, 19.625], [7.753, 1.788, 19.994], [9.919, 2.154, 18.869], [8.873, 0.222, 19.4], [5.026, 1.715, 19.741], [1.102, 1.771, 16.326], [2.552, 5.349, 19.935], [0.254, 10.282, 18.637], [-0.268, 7.075, 23.161], [8.305, 8.843, 19.993], [1.204, 7.076, 21.769], [3.688, 8.824, 23.536], [7.571, 8.824, 22.056], [6.533, 5.482, 17.426], [0.138, 4.853, 16.483], [6.455, 7.075, 21.768], [0.879, 8.822, 23.586], [8.931, 6.998, 19.444], [8.937, 8.826, 23.531], [3.686, 5.328, 23.541], [7.566, 7.368, 17.888], [10.318, 9.77, 15.117], [8.148, 2.567, 14.097], [2.734, 3.208, 11.503], [6.109, 5.98, 13.581], [3.63, 3.508, 14.527], [3.601, 7.057, 16.163], [5.48, 9.595, 9.847], [0.617, 5.926, 12.968], [1.966, 3.603, 17.977], [9.987, 6.542, 14.198], [7.655, 5.469, 19.921], [3.608, 6.728, 14.223], [9.428, 3.644, 14.562], [3.002, 2.582, 13.113], [9.39, 5.285, 15.298], [5.081, 3.785, 12.359], [5.1, 7.707, 13.558], [6.648, 3.142, 14.823], [3.457, 0.466, 15.426], [5.414, 4.395, 14.239], [1.475, 4.755, 13.873], [1.745, 10.256, 12.995], [7.763, 9.059, 15.401], [5.374, 8.292, 15.311], [5.214, 10.255, 17.385], [6.708, 8.896, 16.968]]}, "run_times": ["melt and quench of 2 cells with the learned potential PET-MAD, 64 runs (170 atoms): 2,487 to 5,472 s each on 4 vCPUs (AMD EPYC, Intel Xeon).", "r²SCAN relaxation, 128 runs (170 atoms): 121 to 1,749 s each on 16 vCPUs (AMD EPYC, Intel Xeon).", "HSE06 single point, 4 runs (170 atoms): 461 to 986 s each on 16 vCPUs (AMD EPYC, Intel Xeon)."]}